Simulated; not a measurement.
{"formula": "Pd4Pt5Zn2", "space_group": "C2/m", "property": "plasma frequency and Fermi velocity", "method": {"name": "r²SCAN", "program": "The DFT code and BoltzTraP2 26.3.1", "known_error": "In our tests on 28 metals, its plasma frequencies missed the measured ones by 13% in the median and were mostly too high, most of all in the magnets Fe and FeSn, at 1.7 and 2.6 times the measured."}, "notes": ["BoltzTraP2 interpolated the bands from 952 irreducible k-points. The sums over the Fermi surface are at 300 K, without spin–orbit coupling. The plasma frequency is Drude's, unscreened. All electrons are taken to have one mean free path λ, which isn't calculated. Correlations that make electrons heavier are left out."], "values": {"plasma_frequency_eV": 3.96, "rms_fermi_velocity_1e5_m_per_s": 2.8, "resistivity_times_mean_free_path_1e-16_ohm_m2": 10.3, "lowest_plasma_frequency_eV": 2.77, "highest_plasma_frequency_eV": 5.42, "resistivity_times_mean_free_path_along_best_axis_1e-16_ohm_m2": 6.04, "resistivity_times_mean_free_path_along_worst_axis_1e-16_ohm_m2": 18.7}, "structure": {"cell": {"a": 9.15, "b": 2.779, "c": 12.785, "beta": 91.39}, "sites": [["Pd", "4i", 0.0958, 0, 0.6428], ["Pd", "4i", 0.2683, 0, 0.9075], ["Pt", "2a", 0, 0, 0], ["Pt", "4i", 0.1707, 0, 0.2686], ["Pt", "4i", 0.3653, 0, 0.547], ["Zn", "4i", 0.452, 0, 0.1787]], "relaxed_in": "r²SCAN", "starting_structure": "a calculated one from the Alexandria database"}, "ground_state": {"method": "r²SCAN", "program": "dft", "energy_above_hull_meV_per_atom": 42, "magnetic_order": "none"}, "notes_on_the_results": {"notes": ["The plasma frequency is 5.42 eV along b, 3.17 at 3° from [10−1] and 2.77 at 16° from [101], with a root mean square of 3.96. On their own k-mesh, these sums have 1.13 states per eV and atom at the Fermi level.", "The resistivity times λ is 6.04 × 10⁻¹⁶ Ω m² along b, 13.7 at 4° from [10−1] and 18.7 at 15° from [101], with a harmonic mean of 10.3."]}, "run_times": {"this_property": ["r²SCAN single point with band energies, 6 runs (11 atoms, 300 k-points): from 16 s (bands at 392 k-points) to 37 s (bands at 476 k-points) on 16 vCPUs (AMD EPYC), summing to 2.4 min.", "BoltzTraP2, band interpolation and Boltzmann transport, 3 runs (11 atoms, 16 bands): from 7 s (132 irreducible k-points) to 13 s (952 irreducible k-points) on 4 vCPUs (AMD EPYC), summing to 29 s.", "Together these used 40 vCPU-minutes."]}}